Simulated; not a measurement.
{"formula": "RbBr", "space_group": "Fm-3m", "property": "the optical frequencies, with the atoms that move in each", "method": {"name": "lattice dynamics at Γ, starting from the crystal as relaxed in r²SCANh", "program": "our DFT code", "run_in": "r²SCANh", "as_run": ["Our DFT code calculated the vibrations at Γ by perturbation theory in r²SCANh, for the relaxed crystal."], "in_general": "The harmonic frequencies at the zone centre of the primitive cell are calculated in the ground state's own method and magnetic order, for a metal or an insulator. They leave out the longitudinal shift, anharmonicity and the rest of the zone, so they can't show that a crystal is stable. Against 15 or more crystals' measurements, r²SCAN's and HSE06's highest frequency was typically 2 or 3% off, more if soft. Our DFT code gives the force constants, or VASP the forces on displaced atoms, from which our own scripts take them. The scripts impose the crystal's symmetry and the acoustic sum rule, and find the modes."}, "notes": ["Our DFT code calculated the vibrations at Γ by perturbation theory in r²SCANh, for the relaxed crystal."], "values": {"lowest_optical_vibration_at_Γ_in_cm⁻¹": 88, "highest_vibration_at_Γ_without_the_longitudinal_shift_in_cm⁻¹": 88}, "structure": {"cell": {"a": 6.923}, "sites": [["Rb", "4a", 0, 0, 0], ["Br", "4b", 0.5, 0.5, 0.5]], "relaxed_in": "r²SCANh", "starting_structure": "a measured one from the Crystallography Open Database"}, "notes_on_the_results": {"notes": ["Optical vibrations at Γ in cm⁻¹: 88 (×3). Its kinetic energy is 52% Br and 48% Rb. In a polar crystal these are the transverse frequencies.", "Each element's frequency in cm⁻¹, if one of its atoms moved in every primitive cell, all in step, with the other atoms held, as a root mean square over sites and directions: Rb 61 and Br 63. The root mean square of all the frequencies at Γ, with the three acoustic ones as zero, is 62 cm⁻¹."]}, "run_times": {"this_calculation": ["Our DFT code, r²SCANh DFPT Γ-point phonons with their ground state (2 atoms, 5×5×5 k-mesh): 22 s on 16 vCPUs (Intel Xeon)."]}}